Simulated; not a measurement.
{"formula": "BaTeO3", "space_group": "Pnma", "property": "Bader charges", "method": {"name": "r²SCAN, with Bader's analysis of the density", "program": "our DFT code", "known_error": "In our tests on over 100 crystals, our DFT code's and VASP's mean charges of an element differed by 0.01 e in the median, and by about 0.3 e at most, in perchlorates, where our DFT code's match a calculation with all the electrons."}, "notes": ["A Bader charge is not an oxidation state: in a salt it's usually smaller, and in an alloy it also counts how the atoms share the space.", "Our own script averages the atoms' charges, and gives any maximum of the density on a bond between two like atoms of a non-metal or metalloid to those atoms.", "The values leave out spin–orbit coupling.", "The remaining notes are on the crystal's structure and ground state.", "A crystal with this formula and space group has been made, but this one began from another, predicted structure, and needn't have the same arrangement of atoms.", "The gap in r²SCAN is typically 20 to 30% too narrow, by our tests."], "values": {"mean_charges_e": {"Ba": 1.66, "Te": 2.23, "O": -1.3}, "mean_basin_volumes_Å3": {"Ba": 25.7, "Te": 20.9, "O": 17.7}}, "structure": {"cell": {"a": 6.964, "b": 9.076, "c": 6.304}, "sites": [["Ba", "4a", 0, 0, 0], ["Te", "4c", 0.0109, 0.25, 0.4884], ["O", "4c", 0.0944, 0.25, 0.7704], ["O", "8d", 0.157, 0.0959, 0.3728]], "relaxed_in": "r²SCAN", "starting_structure": "a calculated one from the Open Quantum Materials Database"}, "ground_state": {"method": "r²SCAN", "program": "our DFT code", "energy_above_hull_meV_per_atom": 49, "magnetic_order": "none"}, "notes_on_the_results": {"notes": ["The remaining notes are on the crystal's structure and ground state.", "The crystal lies 49 meV per atom above another structure of this formula, a measured one (COD 1524714) in space group P2_1/m."]}, "run_times": {"this_property": ["Our DFT code, r²SCAN single point with Bader charges (20 atoms, 96 k-points): 39 s on 4 vCPUs (Intel Xeon)."]}}